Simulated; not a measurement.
{"material": "amorphous Si₂₉Te₃₉S₃₂", "nominal_atomic_percent": {"S": 32.0, "Si": 29.0, "Te": 39.0}, "how_its_cells_were_made": "A learned potential (a NEP) cooled 6 melts of about 100 atoms (starting temperature 1200 K) at 0.7 K/ps, under 0.3 GPa, and another, PET-MAD, annealed them. VASP, in r²SCAN+rVV10 without spin, then relaxed each glass's atoms and volume at 0 K. The melts were cooled under a load, which was chosen to bring six trial glasses near their measured densities. So fast a quench leaves more disorder than a real glass has, and the composition may really crystallise or unmix.", "cell": "Number 3 of 6. One cell's values scatter about the glass's.", "atoms_in_the_cell": {"S": 32, "Si": 29, "Te": 39}, "structure": {"method": "A learned potential's quench, last relaxed in r²SCAN+rVV10 by our DFT code.", "cubic_cell_side_angstrom": 14.899, "positions_angstrom": {"S": [[6.66, 4.7, 8.35], [11.33, 13.87, 1.41], [1.23, 3.84, 8.15], [2.28, 12.07, 4.87], [6.45, 13.78, 14.1], [1.78, 3.24, 14.4], [4.28, 7.05, 7.67], [3.73, 2.09, 1.81], [4.81, 13.92, 11.33], [6.89, 3.5, 1.69], [4.96, 2.01, 13.35], [11.38, 1.17, 10.71], [6.51, 10.94, 11.86], [2.89, 14.59, 14.27], [12.95, 1.15, 13.87], [6.24, 6.32, 3.2], [14.83, 0.64, 9.94], [5.5, 11.78, 5.28], [8.59, 4.28, 4.74], [8.91, 11.78, 14.37], [1.24, 8.24, 7.2], [4.16, 5.46, 0.39], [3.14, 9.63, 9.86], [4.37, 12.02, 1.94], [9.8, 0.37, 13.63], [3.98, 0.05, 4.65], [6.96, 9.55, 1.78], [3.86, 9.17, 3.43], [1.5, 5.47, 4.67], [14.69, 3.25, 2.98], [13.54, 6.29, 8.73], [1.45, 7.57, 12.19]], "Si": [[5.7, 1.14, 5.29], [1.46, 9.49, 11.2], [6.75, 4.3, 3.67], [14.65, 2.99, 6.82], [4.85, 9.95, 1.67], [8.22, 5.68, 9.48], [11.65, 14.36, 14.26], [13.22, 2.04, 10.03], [14.52, 14.39, 8.15], [7.98, 10.2, 13.24], [10.81, 10.86, 13.97], [3.28, 1.75, 14.66], [2.87, 3.96, 1.25], [4.77, 14.79, 13.26], [3.97, 11.24, 3.89], [11.2, 1.75, 12.76], [2.64, 7.85, 8.76], [1.2, 4.82, 2.64], [0.21, 5.1, 9.58], [6.12, 5.43, 1.25], [6.65, 13.07, 12.08], [9.09, 2.19, 5.01], [1.96, 6.38, 10.45], [12.64, 12.22, 1.93], [14.58, 4.32, 4.87], [5.33, 6.1, 9.28], [14.28, 8.25, 8.25], [6.76, 8.77, 14.68], [3.91, 13.12, 5.79]], "Te": [[13.24, 12.46, 4.34], [3.66, 13.51, 8.23], [6.33, 0.8, 7.74], [12.56, 9.31, 6.8], [11.69, 9.97, 1.27], [9.51, 10.43, 8.75], [4.83, 3.49, 5.05], [3.86, 4.83, 10.89], [7.62, 6.44, 14.41], [12.44, 12.45, 12.87], [11.47, 2.04, 4.15], [8.39, 3.69, 11.03], [6.96, 7.69, 10.33], [13.44, 8.16, 4.45], [1.76, 11.55, 12.58], [8.61, 13.91, 10.76], [12.35, 2.93, 7.85], [10.11, 6.29, 7.92], [1.14, 12.39, 8.46], [10.08, 9.06, 12.37], [0.84, 10.27, 14.88], [7.73, 12.58, 8.53], [12.44, 5.65, 4.89], [14.07, 9.82, 10.2], [0.32, 6.9, 1.47], [9.05, 1.49, 7.44], [13.26, 5.89, 14.74], [9.14, 10.06, 6.07], [8.32, 7.43, 6.18], [12.26, 13.2, 8.24], [10.25, 4.09, 13.06], [4.28, 9.03, 14.35], [14.14, 3.83, 11.52], [0.36, 0.68, 6.06], [7.62, 0.57, 3.77], [0.22, 12.46, 1.49], [11.04, 5.75, 1.42], [10.71, 3.05, 1.67], [11.15, 13.69, 5.81]]}}, "density": {"method": "The volume that VASP's r²SCAN+rVV10 gave after the learned potential's quench.", "known_error": "It was about 4% under the measured density in 32 chalcogenide glasses and films.", "g_per_cm3": 3.42}, "thermal_conductivity": {"method": "Calculated by the harmonic theory of Allen and Feldman, in r²SCAN+rVV10 without spin, by our plane-wave PAW DFT code. That relaxed the cell's atoms again at its volume, to 0.003 eV/Å, and found its force constants by perturbation theory, at 300 eV and Γ. They were interpolated to 4×4×4 wavevectors, with the long-ranged forces of the Born charges. A mode's diffusivity sums its couplings to the others by the heat flux, and we gave that sum's delta function a Gaussian's standard deviation of 0.54 meV, which is four spacings of the lower half of the modes. The modes have Bose–Einstein statistics, and the structure is frozen at every temperature. Anharmonicity, the long free paths of sound waves, any electrons' heat and a film's interfaces are left out.", "known_error": "It usually reads low, and it failed its check on changes. For about 35 chalcogenide glasses and films at room temperature, it gave a median of about 0.75 of the measured value, and 0.6 to 1.15 for eight in ten. Most bulk selenides read about 0.7, as did Ge₂Sb₂Te₅, the best-measured film, while one laboratory's films and two Te-rich glasses mostly read high. It followed the changes among bulk Ge–Ga–Se glasses, but among like tellurides it did worse than assuming none. Other temperatures are unchecked, and many such glasses soften or crystallise below 600 K.", "cautions": ["Some of these results are doubtful; see the notes after them."], "at_300_k_w_per_m_k": 0.114, "along_x_y_and_z_at_300_k_w_per_m_k": [0.11, 0.119, 0.112], "by_temperature_w_per_m_k": {"100 K": 0.0975, "150 K": 0.105, "200 K": 0.109, "250 K": 0.112, "300 K": 0.114, "400 K": 0.116, "500 K": 0.117, "600 K": 0.117}, "notes_on_the_results": {"cautions": ["In this cell, halving or doubling the Gaussian changes the value at 300 K by 11%."]}}, "dielectric_response": {"method": "Perturbation theory in r²SCAN+rVV10 by our DFT code, on one shifted k-point, with the ions' part from the harmonic modes at Γ. One soft mode can dominate that part in a cell.", "known_error": "These weren't checked against measurements, and defect levels in a quenched cell's gap can inflate them. In 99 chalcogenide cells the electronic constant was a median 6% above that of a method in VASP, and the static one 9%.", "electronic_dielectric_constant": 6.06, "static_dielectric_constant": 7.8, "mean_born_charges_e": {"S": -1.43, "Si": 2.14, "Te": -0.42}}, "run_times": ["r²SCAN+rVV10 relaxation, perturbation theory with a field and Allen–Feldman sums in our DFT code (100 atoms): 865 s on 16 vCPUs (AMD EPYC)."]}